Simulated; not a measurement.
{"material": "amorphous ZrO₂", "defect": "Pd in place of Zr", "method": "These results are calculated by density functional theory, in the hybrid HSE06 unless a key names another functional. The film is modelled by 6 periodic cells, with no surface, which were chosen from 12 for a low energy and a wide gap. First the learned potential PET-MAD-S 1.6 quenched them from the melt at about 70 K/ps, with springs to keep hot anions from pairing. r²SCAN then aged each by keeping whichever of over 100 local disturbances lowered it, and r²SCAN+rVV10 relaxed it to zero stress. Plain r²SCAN then relaxed its atoms once more. Each site is a random Zr atom of a cell. The film only relaxes about the defect, and isn't melted or annealed with it, so an impurity that was there during growth may be bonded otherwise. Our plane-wave PAW DFT code relaxed each charge at fixed volume and spin, first in r²SCAN (500 eV) from distorted starts and from the neighbouring charges' structures, and then in HSE06 (450 eV) from the best of those, at Γ. Spin–orbit coupling and zero-point motion are left out. Charged cells have Kumagai and Oba's correction, and vertical levels that of Gake et al., both in our own code, with the film's dielectric constants from perturbation theory in r²SCAN, at Γ in one to three of its cells.", "known_error": "In our tests, mostly on vacancies, H and main-group guests in oxides and nitrides, a site's thermodynamic level in HSE06 moved by 0.05 eV in VASP at the same structures (root mean square), by 0.2 in a cell four times as large, and by 0.2 with 60% more starts, which moved a mean of six sites by 0.1. Most hardly moved, and a few by 1 eV or more. Those starts moved HSE06's vertical levels by 0.4 eV, and formation energies in both HSE06 and r²SCAN by 0.2, apart from two sites in Si₃N₄. Where we compared them, HSE06's gaps of such cells lay from about 1.5 eV under measured ones (SiO₂ and AlN) to about 1 over (Nb₂O₅), so whether a level near an edge is in a real film's gap isn't settled.", "check_against_measurements": "In HSE06, eleven vertical levels in amorphous oxides were 0.9 eV from measured absorption, photoemission and detrapping energies (root mean square), which misses our bar of 0.6, though an absorption also has the attraction that these leave out. The error in a change was 1.2 eV, against 2.1 for predicting none. HSE06's thermodynamic levels in two silicate glasses failed against redox potentials in melts: under 80% of pairs were in order, and changes were worse than predicting none. A melt compensates each charge and these cells don't, and the errors follow the defect's charge, by about 1 eV for each unit.", "definitions": "A level is the Fermi level at which two relaxed charges are equal in energy, whatever barrier lies between them. A vertical level keeps the atoms of its first charge, and has no attraction between electron and hole. Each method's edges are its own highest filled and lowest empty levels of the same cell with nothing added. They can be tail states, and they and the film's own traps can lie on the miscoordinated atoms that a fast quench leaves. U is the level at which a charge gains an electron less that at which it loses one. It is given only at sites where every carrier is on or beside the defect, and the spin on the Pd changes in both steps with no bond between anions made or broken, so its mean needn't be the difference of the mean levels. A carrier counts as spread if under about half of it lies in a sphere of 15 atoms' volume. So small a cell can't hold a shallow, hydrogen-like state. A state with no unpaired electron is spin-restricted. Each method has its own state of each charge, which is the lowest that it found, except that one with a spread carrier has to be 0.7 eV lower to count, and one with a carrier trapped elsewhere 0.5 eV. Charges that weren't tried can be lower, as the film itself can trap further carriers. A bond is any contact within 0.45 Å of the covalent radii's sum that no third atom bridges at over 80°. Formation energies have the Fermi level at the method's own valence edge, and exchange atoms with fcc Pd and ω-Zr. They leave out what the glass itself gained, where undoing the defect shows a gain. If the Pd held all the change, its formal valence would be the charge plus 4. An atom's spin or share is that in its Voronoi cell.", "charges_tried": ["+1", "0", "−1", "−2", "−3", "−4"], "site": "1 of 6", "place_angstrom": [0.27, 10.77, 0.55], "bonds_of_the_Zr_that_was_there_in_r2scan": "O at 2.03, O at 2.06, O at 2.07, O at 2.10, O at 2.13, O at 2.23 Å", "the_host_cells_atoms_by_number_of_bonds_in_r2scan": {"O": {"2": 1, "3": 48, "4": 23}, "Zr": {"5": 1, "6": 12, "7": 23}}, "structure_before_relaxing_made_from_the_r2scan_host": {"lattice_angstrom": [[10.781, -0.243, 0.271], [-0.239, 11.402, 0.036], [0.272, 0.034, 10.858]], "positions_angstrom": {"O1": [11.08, 0.84, 10.55], "O2": [0.97, 1.37, 7.25], "O3": [10.12, 6.13, 8.56], "O4": [5.57, 4.63, 1.1], "O5": [1.54, 9.35, 1.35], "O6": [9.0, 8.12, 9.72], "O7": [5.75, 11.24, 7.45], "O8": [2.54, 5.81, 5.42], "O9": [9.94, 6.13, 0.72], "O10": [10.01, 3.56, 1.99], "O11": [0.52, 10.02, 9.43], "O12": [8.1, 4.27, 5.64], "O13": [11.04, 8.69, 3.85], "O14": [5.45, 4.95, 3.89], "O15": [10.36, 9.97, 7.36], "O16": [4.99, 7.62, 0.93], "O17": [-0.52, 7.84, 6.15], "O18": [5.62, 1.86, 1.36], "O19": [8.41, 4.07, 10.84], "O20": [6.07, 11.73, 3.92], "O21": [2.15, 5.17, 8.2], "O22": [10.06, 2.67, 4.63], "O23": [7.68, 6.67, 6.72], "O24": [0.89, 3.88, 10.21], "O25": [4.41, 1.62, 6.08], "O26": [2.54, 5.73, 0.32], "O27": [3.29, 10.88, 4.7], "O28": [9.12, -0.2, 4.6], "O29": [1.23, 0.35, 2.14], "O30": [2.76, -0.11, 10.47], "O31": [3.28, 3.02, 0.6], "O32": [5.83, 7.79, 3.59], "O33": [5.27, 1.02, 9.83], "O34": [-0.43, 5.56, 4.37], "O35": [0.93, 6.89, 2.11], "O36": [8.14, 5.87, 2.97], "O37": [4.39, 6.22, 8.71], "O38": [1.71, 8.08, 8.19], "O39": [9.53, 9.22, 1.45], "O40": [6.79, 6.54, 9.44], "O41": [3.18, 8.34, 5.77], "O42": [7.19, 1.91, 5.92], "O43": [7.02, 2.24, 8.62], "O44": [8.09, 4.61, 8.17], "O45": [1.83, 4.36, 2.76], "O46": [7.95, 9.43, 6.35], "O47": [5.34, 3.95, 9.29], "O48": [3.11, 2.7, 8.68], "O49": [8.62, 0.52, 7.54], "O50": [9.14, 12.41, 2.06], "O51": [3.34, 8.42, 10.37], "O52": [5.46, 3.86, 6.73], "O53": [7.6, 7.27, 0.99], "O54": [1.35, 13.51, 4.16], "O55": [4.26, 8.84, 8.1], "O56": [7.71, 1.47, 0.09], "O57": [8.6, 8.17, 4.15], "O58": [2.2, 3.26, 6.22], "O59": [4.01, -0.4, 2.04], "O60": [6.9, -1.09, 1.78], "O61": [2.76, 11.06, 7.49], "O62": [4.19, 2.66, 3.62], "O63": [8.66, 10.75, 9.94], "O64": [9.89, 2.33, 8.91], "O65": [3.8, 6.16, 2.57], "O66": [6.35, 9.64, 9.93], "O67": [5.17, 6.74, 6.21], "O68": [7.3, 2.79, 3.3], "O69": [0.91, -0.24, 4.74], "O70": [3.38, 8.62, 3.16], "O71": [10.54, 3.9, 6.92], "O72": [5.75, 9.67, 5.21], "Zr73": [6.19, 6.28, 2.16], "Zr74": [4.95, 2.17, 7.93], "Zr75": [7.76, 9.18, 0.33], "Zr76": [7.16, 0.15, 9.12], "Zr77": [3.02, 6.83, 7.28], "Zr78": [8.75, 6.02, 10.06], "Zr79": [9.77, 7.43, 2.54], "Zr80": [10.62, 0.96, 3.77], "Zr81": [2.57, 9.82, 9.11], "Zr82": [2.13, -1.22, 3.24], "Zr83": [5.73, 3.05, 4.8], "Zr84": [5.13, 9.99, 3.16], "Zr85": [10.4, 0.12, 8.64], "Zr86": [6.22, 5.5, 7.68], "Zr87": [3.86, 4.08, 2.33], "Zr88": [1.07, 3.33, 8.03], "Zr89": [9.64, 2.4, 0.26], "Zr90": [5.27, 7.92, 9.79], "Zr91": [7.38, -0.11, 5.74], "Zr92": [3.96, 6.89, 4.46], "Zr93": [7.01, 7.96, 5.35], "Zr94": [8.51, 2.8, 7.26], "Zr95": [2.76, 7.63, 1.37], "Zr96": [10.51, 8.19, 8.39], "Zr97": [3.4, 4.5, 9.7], "Zr98": [1.14, 4.1, 4.72], "Zr99": [0.68, 5.1, 1.08], "Zr100": [4.07, 1.07, 11.47], "Zr101": [4.12, 10.05, 6.43], "Zr102": [8.82, 4.11, 3.72], "Zr103": [6.63, 3.13, 10.69], "Zr104": [2.4, 1.22, 5.74], "Zr105": [7.3, 1.0, 2.21], "Zr106": [9.49, 5.68, 6.56], "Zr107": [9.9, 9.42, 5.4], "Pd108": [0.27, 10.77, 0.55]}}, "gap_in_hse06_ev": 5.28, "gap_in_r2scan_ev": 4.11, "levels": [{"charges": "+1/0", "above_valence_edge_in_hse06_ev": 0.55, "below_conduction_edge_in_hse06_ev": 4.73, "above_valence_edge_in_r2scan_ev": 0.06, "notes_on_hse06": ["Here the spin changes on the atoms beside the Pd, and hardly on the Pd itself."]}, {"charges": "0/−1", "above_valence_edge_in_hse06_ev": 2.35, "below_conduction_edge_in_hse06_ev": 2.94, "above_valence_edge_in_r2scan_ev": 1.63}, {"charges": "−1/−2", "above_valence_edge_in_hse06_ev": 2.49, "below_conduction_edge_in_hse06_ev": 2.79, "above_valence_edge_in_r2scan_ev": 1.93}, {"charges": "−2/−3", "above_valence_edge_in_hse06_ev": 4.03, "below_conduction_edge_in_hse06_ev": 1.25, "above_valence_edge_in_r2scan_ev": 3.18}, {"charges": "−3/−4", "above_valence_edge_in_hse06_ev": 4.19, "below_conduction_edge_in_hse06_ev": 1.09, "above_valence_edge_in_r2scan_ev": 3.2}], "vertical_levels": [{"from_charge": "+1", "to_charge": "0", "above_valence_edge_in_hse06_ev": 1.93, "below_conduction_edge_in_hse06_ev": 3.35}, {"from_charge": "0", "to_charge": "−1", "above_valence_edge_in_hse06_ev": 3.73, "below_conduction_edge_in_hse06_ev": 1.55}, {"from_charge": "−1", "to_charge": "0", "above_valence_edge_in_hse06_ev": 0.66, "below_conduction_edge_in_hse06_ev": 4.62}, {"from_charge": "−1", "to_charge": "−2", "above_valence_edge_in_hse06_ev": 3.82, "below_conduction_edge_in_hse06_ev": 1.46}, {"from_charge": "−2", "to_charge": "−1", "above_valence_edge_in_hse06_ev": 1.21, "below_conduction_edge_in_hse06_ev": 4.07}, {"from_charge": "−2", "to_charge": "−3", "above_valence_edge_in_hse06_ev": 5.29, "below_conduction_edge_in_hse06_ev": -0.01, "notes_on_hse06": ["Here it lies within the conduction band."]}, {"from_charge": "−3", "to_charge": "−2", "above_valence_edge_in_hse06_ev": 1.79, "below_conduction_edge_in_hse06_ev": 3.49}, {"from_charge": "−3", "to_charge": "−4", "above_valence_edge_in_hse06_ev": 5.41, "below_conduction_edge_in_hse06_ev": -0.13, "notes_on_hse06": ["Here it lies within the conduction band."]}, {"from_charge": "−4", "to_charge": "−3", "above_valence_edge_in_hse06_ev": 2.9, "below_conduction_edge_in_hse06_ev": 2.38}], "u_by_charge_in_hse06_ev": {"−1": 0.15, "−2": 1.54, "−3": 0.15}, "states_in_hse06": [{"charge": "+1", "unpaired_electrons": 1, "carriers": "on or beside the defect", "lowest_of_the_charges_tried_at_fermi_levels": "below 0.55 eV", "formation_energy_in_r2scan_ev": 9.77, "correction_included_in_hse06_ev": 0.01, "bonds_of_the_added_Pd": "O at 1.95, O at 1.95, O at 1.96, O at 1.97, O at 2.00, O at 2.07 Å", "atoms_with_most_spin": [{"atom": "O5", "spin": 0.76, "from_the_added_atom_angstrom": 2.0, "bonds": "Pd at 1.97, Zr at 2.27, Zr at 2.28 Å"}, {"atom": "O13", "spin": 0.11, "from_the_added_atom_angstrom": 3.4, "bonds": "Zr at 2.07, Zr at 2.13, Zr at 2.19 Å"}], "other_minima": [{"uncorrected_energy_over_this_in_hse06_ev": -0.49, "unpaired_electrons": 1, "carriers": "some trapped elsewhere in the film"}, {"uncorrected_energy_over_this_in_hse06_ev": -0.23, "unpaired_electrons": 1, "carriers": "some trapped elsewhere in the film"}, {"uncorrected_energy_over_this_in_hse06_ev": 0.62, "unpaired_electrons": 1}], "unpaired_electrons_tried_in_either_method": [1, 3, 5], "starts": {"HSE06": 4, "r²SCAN": 17}, "largest_force_ev_per_angstrom": 0.027, "relaxed_positions_of_atoms_that_moved_over_0.15_angstrom": {"O1": [10.97, 0.66, 10.67], "O4": [5.63, 4.62, 1.25], "O7": [5.84, 11.07, 7.43], "O13": [11.07, 8.74, 3.7], "O14": [5.94, 5.42, 4.15], "O16": [4.99, 7.45, 0.93], "O22": [10.21, 2.67, 4.52], "O25": [4.26, 1.31, 6.35], "O26": [2.63, 5.62, 0.42], "O29": [1.16, 0.23, 2.06], "O32": [5.85, 7.95, 3.51], "O33": [5.13, 0.87, 9.73], "O34": [-0.34, 5.49, 4.47], "O36": [8.38, 5.87, 2.88], "O39": [9.6, 9.38, 1.4], "O50": [9.07, 12.55, 2.17], "O51": [3.35, 8.52, 10.55], "O53": [7.69, 7.41, 1.1], "O54": [1.46, 13.39, 4.11], "O61": [2.54, 10.83, 7.43], "O62": [4.37, 3.14, 3.81], "O65": [3.88, 6.06, 2.7], "O67": [5.16, 6.84, 6.32], "O71": [10.42, 3.81, 6.99], "Zr83": [6.03, 3.47, 4.82], "Zr95": [2.87, 7.47, 1.44], "Zr102": [8.97, 4.12, 3.68], "Pd108": [0.44, 10.71, 0.44]}}, {"charge": "0", "unpaired_electrons": 0, "carriers": "on or beside the defect", "lowest_of_the_charges_tried_at_fermi_levels": "above 0.55 eV and below 2.35 eV", "formation_energy_in_r2scan_ev": 9.83, "bonds_of_the_added_Pd": "O at 1.95, O at 1.96, O at 1.97, O at 1.99, O at 2.00, O at 2.03 Å", "other_minima": [{"uncorrected_energy_over_this_in_hse06_ev": 0.28, "unpaired_electrons": 0}], "unpaired_electrons_tried_in_either_method": [0, 2, 4], "starts": {"HSE06": 2, "r²SCAN": 12}, "largest_force_ev_per_angstrom": 0.033, "relaxed_positions_of_atoms_that_moved_over_0.15_angstrom": {"O5": [1.27, 9.21, 1.34], "O6": [9.07, 8.24, 9.77], "O7": [5.85, 11.02, 7.33], "O9": [10.05, 6.38, 0.83], "O10": [9.94, 3.76, 1.98], "O13": [11.34, 8.69, 4.02], "O14": [5.15, 4.88, 4.02], "O18": [5.64, 1.84, 1.18], "O19": [8.45, 4.28, 10.85], "O23": [7.58, 6.58, 6.45], "O27": [3.46, 10.84, 4.62], "O28": [9.26, -0.18, 4.65], "O33": [5.11, 0.81, 9.66], "O35": [1.15, 6.87, 2.22], "O36": [7.71, 5.91, 3.38], "O39": [9.6, 9.59, 1.37], "O46": [8.06, 9.32, 6.12], "O50": [9.11, 12.63, 2.17], "O51": [3.4, 8.63, 10.41], "O56": [7.81, 1.7, 0.19], "O57": [8.89, 8.31, 3.87], "O61": [2.83, 10.99, 7.36], "O62": [4.26, 2.52, 3.52], "O63": [8.54, 10.86, 9.93], "O67": [4.96, 6.57, 6.26], "O72": [5.86, 9.58, 5.11], "Zr76": [7.06, 0.07, 9.0], "Zr78": [8.74, 6.21, 10.2], "Zr79": [10.33, 7.89, 2.39], "Zr93": [7.28, 7.85, 4.94], "Zr101": [4.21, 9.93, 6.35], "Zr103": [6.74, 3.27, 10.68], "Pd108": [0.48, 10.78, 0.41]}}, {"charge": "−1", "unpaired_electrons": 1, "carriers": "on or beside the defect", "lowest_of_the_charges_tried_at_fermi_levels": "above 2.35 eV and below 2.49 eV", "formation_energy_in_r2scan_ev": 11.46, "correction_included_in_hse06_ev": 0.12, "bonds_of_the_added_Pd": "O at 1.98, O at 2.00, O at 2.00, O at 2.05, O at 2.20, O at 2.46 Å", "atoms_with_most_spin": [{"atom": "Pd108", "spin": 0.66}, {"atom": "O30", "spin": 0.17, "from_the_added_atom_angstrom": 2.2, "bonds": "Zr at 1.99, Zr at 2.01, Pd at 2.20 Å"}], "unpaired_electrons_tried_in_either_method": [1, 3], "starts": {"HSE06": 1, "r²SCAN": 12}, "largest_force_ev_per_angstrom": 0.033, "relaxed_positions_of_atoms_that_moved_over_0.15_angstrom": {"O30": [2.96, -0.04, 10.34], "O50": [9.06, 12.55, 2.15], "Pd108": [0.53, 10.79, 0.46]}}, {"charge": "−2", "unpaired_electrons": 0, "carriers": "on or beside the defect", "lowest_of_the_charges_tried_at_fermi_levels": "above 2.49 eV and below 4.03 eV", "formation_energy_in_r2scan_ev": 13.39, "correction_included_in_hse06_ev": 0.41, "bonds_of_the_added_Pd": "O at 1.99, O at 2.00, O at 2.04, O at 2.07 Å", "other_minima": [{"uncorrected_energy_over_this_in_hse06_ev": 0.47, "unpaired_electrons": 2}], "unpaired_electrons_tried_in_either_method": [0, 2], "starts": {"HSE06": 2, "r²SCAN": 15}, "largest_force_ev_per_angstrom": 0.019, "relaxed_positions_of_atoms_that_moved_over_0.15_angstrom": {"O30": [3.5, -0.15, 10.16], "O33": [5.47, 1.3, 9.91], "O39": [9.32, 8.96, 1.67], "O50": [9.07, 12.55, 2.15], "O53": [7.4, 7.19, 0.8], "O61": [2.64, 10.94, 7.4], "Zr79": [9.83, 7.39, 2.67], "Pd108": [0.57, 10.86, 0.45]}}, {"charge": "−3", "unpaired_electrons": 1, "carriers": "on or beside the defect", "lowest_of_the_charges_tried_at_fermi_levels": "above 4.03 eV and below 4.19 eV", "formation_energy_in_r2scan_ev": 16.57, "correction_included_in_hse06_ev": 0.8, "bonds_of_the_added_Pd": "O at 2.18, O at 2.18, O at 2.19, O at 2.36 Å", "atoms_with_most_spin": [{"atom": "Pd108", "spin": 0.79}], "unpaired_electrons_tried_in_either_method": [1, 3], "starts": {"HSE06": 1, "r²SCAN": 16}, "largest_force_ev_per_angstrom": 0.03, "relaxed_positions_of_atoms_that_moved_over_0.15_angstrom": {"O5": [1.69, 9.33, 1.42], "O22": [10.13, 2.66, 4.47], "O29": [1.75, 0.66, 2.09], "O30": [3.18, -0.07, 10.29], "O33": [5.36, 1.24, 9.9], "O39": [9.42, 8.95, 1.53], "O50": [9.08, 12.55, 2.11], "O53": [7.44, 7.18, 0.81], "O59": [4.16, -0.48, 2.07], "Zr80": [10.78, 0.95, 3.62], "Zr100": [3.92, 1.04, 11.66], "Pd108": [0.11, 10.79, 1.05]}}, {"charge": "−4", "unpaired_electrons": 0, "carriers": "on or beside the defect", "lowest_of_the_charges_tried_at_fermi_levels": "above 4.19 eV", "formation_energy_in_r2scan_ev": 19.77, "correction_included_in_hse06_ev": 1.37, "bonds_of_the_added_Pd": "O at 2.09, O at 2.29, O at 2.49, Zr at 2.83 Å", "unpaired_electrons_tried_in_either_method": [0, 2], "starts": {"HSE06": 1, "r²SCAN": 13}, "largest_force_ev_per_angstrom": 0.047, "relaxed_positions_of_atoms_that_moved_over_0.15_angstrom": {"O5": [1.75, 9.29, 1.4], "O11": [0.52, 10.08, 9.29], "O13": [11.14, 8.59, 3.95], "O22": [10.11, 2.65, 4.47], "O29": [1.72, 0.6, 2.08], "O30": [3.14, -0.04, 10.3], "O33": [5.35, 1.24, 9.89], "O39": [9.39, 8.79, 1.76], "O50": [8.96, 12.72, 2.16], "O53": [7.43, 7.2, 0.8], "O57": [8.65, 8.05, 4.31], "O59": [4.17, -0.48, 2.07], "O69": [0.89, -0.24, 4.59], "Zr75": [8.0, 9.23, 0.4], "Zr79": [9.91, 7.23, 2.81], "Zr80": [10.74, 0.9, 3.55], "Zr81": [2.48, 9.84, 9.24], "Zr82": [2.16, -1.22, 3.09], "Zr100": [3.83, 1.04, 11.71], "Zr103": [6.51, 3.04, 10.7], "Pd108": [-0.45, 10.85, 1.05]}}]}